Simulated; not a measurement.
{"formula": "YPtSb", "space_group": "F-43m", "property": "surface energy and band edges", "of": {"face": "(1 0 0)", "terminations": ["YSb, with Pt at 1.65 Å beneath it as cut", "Pt, with YSb at 1.65 Å beneath it as cut"]}, "method": {"name": "r²SCAN on a slab, with HSE06 for the band edges that are marked so", "program": "dft", "known_error": "In our tests on ten faces, ionisation energies were on average 0.4 eV off in HSE06 and 0.8 in r²SCAN, and up to 1.1 and 1.7 too low (MgO), and seven faces' affinities 0.3 and 0.4 eV off on average, and up to 0.9 and 1.2; the surface energy is untested."}, "notes": ["The band edges given are the crystal's own.", "The surface stress is rough: in our test on one face of a metal, it went from 0.8 to 1.9 N/m with the mesh and the thickness.", "The cut breaks 9.2 Pt–Sb (2.85 Å), 9.2 Y–Pt (2.85 Å) and 9.2 Y–Sb (3.29 Å) bonds per nm², for the two new faces together.", "The slab's two sides differ, so its energy and stress are their means, and any pair of numbers is in the order of the terminations.", "The slab is bare and stoichiometric. A learned potential (PET-OMat) chose its cut and starting positions, from which r²SCAN relaxed it, with its middle held. A reconstruction may have been missed.", "The remaining notes are on the crystal's structure and ground state.", "The ground state's two gaps alone don't show whether spin–orbit coupling has inverted the bands.", "With spin–orbit coupling a gap in r²SCAN is usually too narrow, unless the bands are inverted, so it needn't be nearer the real one than the gap without."], "caution": "Some of these results are doubtful; see the notes after them.", "structure": {"cell": {"a": 6.585}, "sites": [["Y", "4a", 0, 0, 0], ["Pt", "4c", 0.25, 0.25, 0.25], ["Sb", "4b", 0.5, 0.5, 0.5]], "relaxed_in": "r²SCAN", "starting_structure": "a measured one from the Crystallography Open Database", "slab": {"atoms": 21, "thickness_A": 23.0, "surface_cell": {"a": 4.66, "b": 4.66, "gamma": 90.0}}}, "values": {"mean_surface_energy_J_per_m2": 1.27, "ionisation_energy_eV": [3.4, 4.19], "electron_affinity_eV": [2.95, 3.73], "ionisation_energy_hse06_eV": [3.32, 4.25], "electron_affinity_hse06_eV": [2.53, 3.45], "work_function_eV": [3.02, 3.81], "mean_tensile_surface_stress_averaged_over_directions_N_per_m": 0.1, "outer_atoms_move_out_from_slab_middle_A": [{"Y": -0.05, "Sb": 0.04}, {"Pt": -0.37}]}, "ground_state": {"method": "r²SCAN", "program": "dft", "energy_above_hull_meV_per_atom": 0, "magnetic_order": "none"}, "notes_on_the_results": {"notes": ["The slab has next to no gap, because its faces have states of their own or charge passes between them. Moments or a larger reconstruction could open a gap and lower the energy.", "HSE06 was run on a mesh that is coarse for a slab with no gap, so its band edges are less sure.", "The values leave out spin–orbit coupling, which takes the crystal's gap from 0.46 to 0.25 eV, and can move both band edges. If it inverts the bands, the real face may have states that cross the gap.", "Another cut of this face gives 1.2 J/m².", "The remaining notes are on the crystal's structure and ground state.", "Without spin–orbit coupling, a narrow gap in r²SCAN of a compound of Sb, Te, Hg or Tl can be too wide as well as too narrow."]}, "run_times": {"this_property": ["The learned potential PET-OMat, first guess at the structure, which DFT may not use (3 atoms): 8 s on 4 vCPUs (AMD EPYC).", "The learned potential PET-OMat, screening and relaxations of candidate slabs, 4 runs (at most 128 atoms): from 22 s (1 face) to 65 s (8 faces) on 16 vCPUs (AMD EPYC), summing to 2.5 min.", "r²SCAN relaxation in a fixed cell, 13 runs (cell with vacuum): from 14 s (15 atoms, 25 k-points, 5 steps) to 2.2 min (66 atoms, 9 k-points, 4 steps) on 16 vCPUs (AMD EPYC), summing to 12 min.", "r²SCAN single point, 17 runs: from 24 s (48 atoms, 4 k-points, cell with vacuum) to 4.3 min (66 atoms, 42 k-points, cell with vacuum) on 16 vCPUs (AMD EPYC), summing to 24 min.", "r²SCAN single point, 16 runs: from 9 s (3 atoms, 441 k-points) to 90 s (3 atoms, 3,024 k-points) on 4 vCPUs (AMD EPYC), summing to 11 min.", "r²SCAN single point with band energies, 4 runs (cell with vacuum): from 47 s (21 atoms, 49 k-points, bands at 28 k-points) to 4.7 min (66 atoms, 16 k-points, bands at 17 k-points) on 16 vCPUs (AMD EPYC), summing to 8.9 min.", "r²SCAN single point with band energies, 2 runs (3 atoms, bands at 1 k-point): 4 s (7×7×7 k-mesh) and 6 s (6×6×6 k-mesh) on 4 vCPUs (AMD EPYC).", "HSE06 single point (3 atoms, 6×6×6 k-mesh): 8 s on 16 vCPUs (AMD EPYC).", "HSE06 single point, 4 runs (cell with vacuum): from 5.0 min (15 atoms, 16 k-points) to 50 min (30 atoms, 16 k-points) on 16 vCPUs (AMD EPYC), summing to 99 min.", "HSE06 single point (48 atoms, 4 k-points, cell with vacuum): 31 min on 32 vCPUs (AMD EPYC).", "Together these used 56 vCPU-hours.", "These runs were for 6 cuts of its faces together."]}}